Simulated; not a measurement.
{"formula": "CaAu2GaAl", "space_group": "I-4m2", "property": "Bader charges", "method": {"name": "r²SCAN, with Bader's analysis of the density", "program": "our DFT code", "known_error": "In our tests on over 100 crystals, our DFT code's and VASP's mean charges of an element differed by 0.01 e in the median, and by about 0.3 e at most, in perchlorates, where our DFT code's match a calculation with all the electrons."}, "notes": ["A Bader charge is not an oxidation state: in a salt it's usually smaller, and in an alloy it also counts how the atoms share the space.", "Our own script averages the atoms' charges, and gives any maximum of the density on a bond between two like atoms of a non-metal or metalloid to those atoms.", "Electrons between the atoms, as in an electride, count as an atom's unless the density has a maximum there.", "The values leave out spin–orbit coupling."], "caution": "The crystal's structure or ground state is in some doubt; see the notes after the results.", "structure": {"cell": {"a": 4.198, "c": 11.538}, "sites": [["Ca", "2a", 0, 0, 0], ["Au", "4e", 0, 0, 0.3807], ["Ga", "2c", 0, 0.5, 0.25], ["Al", "2d", 0, 0.5, 0.75]], "relaxed_in": "r²SCAN", "starting_structure": "a calculated one from the Alexandria database"}, "values": {"mean_charges_e": {"Ca": 1.46, "Au": -1.75, "Ga": 0.36, "Al": 1.68}, "mean_basin_volumes_Å3": {"Ca": 14.4, "Au": 30.9, "Ga": 16.3, "Al": 9.2}}, "ground_state": {"method": "r²SCAN", "program": "our DFT code", "energy_above_hull_meV_per_atom": 26, "magnetic_order": "none"}, "notes_on_the_results": {"notes": ["The remaining notes are on the crystal's structure and ground state.", "Another structure of this formula, one from OQMD in space group P4/nmm, lies 25 meV per atom below the crystal."]}, "run_times": {"this_property": ["Our DFT code, r²SCAN single point with Bader charges (5 atoms, 864 k-points): 20 s on 4 vCPUs (AMD EPYC)."]}}